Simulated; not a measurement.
{"formula": "SrMg3Pd2", "space_group": "P6/mmm", "property": "orbital make-up of the electronic states", "method": {"name": "r²SCAN, with Löwdin's projections of the states", "program": "our DFT code", "known_error": "In our tests on 61 crystals, our DFT code and VASP agreed within 0.05 eV on a centre and 1 point on a share nine times in ten, but another choice of orbitals often changes a share by 10 to 60% of itself, and typically moves a centre by 0.1 eV, or by 0.3 for an early metal's d and 0.7 for a metal's p."}, "notes": ["Our DFT code projects the states on free atoms' orbitals, made orthogonal by Löwdin's method, and our own script averages over energy, so counts and shares are approximate.", "A shell's centre is the mean energy of the middle 80% of its filled states, over all its element's atoms, and its marks are the means around their 10% and 90% points. Its count includes its share of the bonds, so a formally empty shell has one too.", "Energies are from the Fermi level, and states are counted down to −12 eV. A shell may have gaps between its marks, so its centre is a mean and needn't be a level. Weight in a distant band can pull a mark far out, and the centre too.", "Densities of states are of both spins, and are converged to about 5%, except beside narrow peaks and in dips. Those at the Fermi level are averaged over about 0.1 eV, so beside a steep edge they take in its tail.", "The empty d shell of Sr is projected on for the shares, and not for the counts.", "The d shell of Sr is wide enough to take in part of the neighbours' states, so its weight at the Fermi level can be too high."], "caution": "Some of these results are doubtful; see the notes after them.", "values": {"filled_shells": {"Pd 4d": {"electrons_per_atom": 9.7, "centre_eV": -3.03, "lower_mark_eV": -3.8, "upper_mark_eV": -2.3}}, "states_at_the_fermi_level_per_eV_per_atom": 0.5, "mean_states_per_eV_per_atom_in_ranges_from_the_fermi_level": {"−1.5 to 0 eV": 0.37, "−0.3 to 0 eV": 0.43, "0 to 0.3 eV": 0.5, "0 to 1.5 eV": 0.47}, "shares_at_the_fermi_level_percent": {"Sr 4d": 26, "Pd 4d": 10, "the rest": 64}, "states_at_the_fermi_level_per_eV_per_atom_of_its_element": {"Sr 4d": 0.77, "Pd 4d": 0.15}}, "structure": {"cell": {"a": 10.177, "c": 4.4}, "sites": [["Sr", "1a", 0, 0, 0], ["Sr", "2d", "1/3", "2/3", 0.5], ["Mg", "3f", 0.5, 0, 0], ["Mg", "6k", 0.2945, 0, 0.5], ["Pd", "6l", 0.1826, 0.3652, 0]], "relaxed_in": "r²SCAN", "starting_structure": "a calculated one from the Alexandria database"}, "ground_state": {"method": "r²SCAN", "program": "our DFT code", "energy_above_hull_meV_per_atom": 10, "magnetic_order": "none"}, "notes_on_the_results": {"notes": ["Within 1.5 eV of the Fermi level the density of states, per eV and atom and averaged over about 0.1 eV, is highest (0.55) at the upper end of that range. Within 1.5 eV of the Fermi level it is lowest (0.31) at the lower end of that range.", "The rest of the states lies in shells that aren't named, such as most elements' outer s, or in no orbital, as between the atoms. At the Fermi level it is so large that the named shells are a poor description. Most metals' empty p shells aren't projected on, so their neighbours' counts and shares take in part of that weight."]}, "run_times": {"this_property": ["Our DFT code, r²SCAN single point with density of states, 2 runs (18 atoms, 128 k-points, 960-point k-mesh for the density of states): 33 s each on 16 vCPUs (AMD EPYC).", "Of these, the runs added for the analysis of the shells (methods run: r²SCAN) used 8.8 vCPU-minutes.", "Of these, the runs added for the analysis of the Fermi level (methods run: r²SCAN) used 8.8 vCPU-minutes.", "A calculation may also rest on runs that weren't added for it."]}}